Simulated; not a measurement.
{"formula": "Zn2SnGeN4", "space_group": "I-4", "property": "infrared spectrum", "method": {"name": "r²SCAN, from the harmonic vibrations at Γ and the Born charges", "program": "dft", "known_error": "In our tests of r²SCAN on 200 measured infrared and Raman lines of 41 crystals, half of the frequencies were within 1.6% and nine in ten within 7%, soft ones worst, but no intensity was compared with a measurement."}, "notes": ["By symmetry, the optical modes are 3A, seen in Raman spectra alone; and 6B + 6E, seen in both Raman and infrared spectra.", "Only a few kinds of bond are examined in naming a mode's motion, so it may also stretch others.", "The lines are at their harmonic, transverse frequencies. Stability away from Γ wasn't calculated. Intensities are areas, averaged over directions and for a mole of the formula as it's written. A relative one has the largest as 100, and is null where symmetry forbids the line. Brackets give the direction of the field that is absorbed. Only the main shares of the kinetic energy are given.", "The values leave out spin–orbit coupling.", "The remaining notes are on the crystal's structure and ground state.", "The gap in r²SCAN is typically 20 to 30% too narrow, by our tests."], "values": {"infrared_active_lines": 12, "strongest_line_cm-1": 549, "its_intensity_km_per_mol": 2316, "total_intensity_km_per_mol": 7129, "highest_polar_longitudinal_frequency_cm-1": 756, "lines": [{"frequency_cm-1": 155, "symmetry": "E (⊥ c)", "relative_intensity": 0, "raman_active": true, "kinetic_energy": "Zn 71%, Sn 18%"}, {"frequency_cm-1": 161, "symmetry": "B (∥ c)", "relative_intensity": 0, "raman_active": true, "kinetic_energy": "Zn 64%, Sn 32%"}, {"frequency_cm-1": 172, "symmetry": "B (∥ c)", "relative_intensity": 0, "raman_active": true, "kinetic_energy": "Zn 74%, Ge 19%"}, {"frequency_cm-1": 199, "symmetry": "E (⊥ c)", "relative_intensity": 0, "raman_active": true, "kinetic_energy": "Zn 51%, Sn 32%"}, {"frequency_cm-1": 259, "symmetry": "E (⊥ c)", "relative_intensity": 7, "raman_active": true, "kinetic_energy": "Ge 45%, Zn 37%"}, {"frequency_cm-1": 313, "symmetry": "B (∥ c)", "relative_intensity": 2, "raman_active": true, "kinetic_energy": "Ge 48%, Sn 27%, Zn 21%"}, {"frequency_cm-1": 458, "symmetry": "E (⊥ c)", "relative_intensity": 61, "raman_active": true, "kinetic_energy": "N 89%"}, {"frequency_cm-1": 463, "symmetry": "B (∥ c)", "relative_intensity": 68, "raman_active": true, "kinetic_energy": "N 87%"}, {"frequency_cm-1": 538, "symmetry": "A", "relative_intensity": null, "raman_active": true, "kinetic_energy": "N 100%"}, {"frequency_cm-1": 549, "symmetry": "E (⊥ c)", "relative_intensity": 100, "raman_active": true, "kinetic_energy": "N 87%"}, {"frequency_cm-1": 587, "symmetry": "A", "relative_intensity": null, "raman_active": true, "kinetic_energy": "N 100%"}, {"frequency_cm-1": 630, "symmetry": "B (∥ c)", "relative_intensity": 0, "raman_active": true, "kinetic_energy": "N 96%"}, {"frequency_cm-1": 676, "symmetry": "E (⊥ c)", "relative_intensity": 34, "raman_active": true, "kinetic_energy": "N 93%", "motion": "stretches Ge–N"}, {"frequency_cm-1": 686, "symmetry": "B (∥ c)", "relative_intensity": 35, "raman_active": true, "kinetic_energy": "N 93%", "motion": "stretches Ge–N"}, {"frequency_cm-1": 720, "symmetry": "A", "relative_intensity": null, "raman_active": true, "kinetic_energy": "N 100%", "motion": "stretches Ge–N"}]}, "structure": {"cell": {"a": 4.647, "c": 9.166}, "sites": [["Zn", "2a", 0, 0, 0], ["Zn", "2c", 0, 0.5, 0.25], ["Sn", "2b", 0, 0, 0.5], ["Ge", "2d", 0, 0.5, 0.75], ["N", "8g", 0.2306, 0.2647, 0.8673]], "relaxed_in": "r²SCAN", "starting_structure": "a calculated one from the Open Quantum Materials Database"}, "ground_state": {"method": "r²SCAN", "program": "dft", "energy_above_hull_meV_per_atom": 15, "magnetic_order": "none"}, "notes_on_the_results": {"notes": ["The Born charges, as means over directions and each element's atoms, are 2.05 for Zn, 3.41 for Sn, 3.16 for Ge and −2.67 for N."]}, "run_times": {"this_property": ["r²SCAN DFPT Γ-point phonons, permittivity and Born charges with their ground state (8 atoms, 245 k-points, further k-points of its own for the field's response): 46 s on 16 vCPUs (AMD EPYC)."]}}